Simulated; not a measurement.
{"formula": "Ca2BiF", "space_group": "P2_1/c", "property": "dielectric response", "method": {"name": "r²SCAN perturbation theory for the field, and r²SCAN+rVV10 finite displacements for the vibrations, at 0 K", "program": "dft", "known_error": "In our tests against measurements, in r²SCAN, electronic permittivities of main-group and closed-shell compounds were typically 4% too high (65 crystals), and static ones under 20 were 4% off (85, mostly measured at room temperature)."}, "notes": ["In our tests on crystals that have gaps under 1.5 eV and no Pb or Bi, the electronic permittivity was up to 40% off.", "The indices and the reflectance, at normal incidence, hold well below the gap and above the vibrations, and the polarisability is by Clausius and Mossotti's relation. A single permittivity is a mean over directions, and the single index and the reflectance follow from the mean electronic permittivity. The principal indices are listed lowest first, and the birefringence is their spread.", "Tensors have x along a and y in the plane of a and b, and a Born tensor is that of the atom at its site's listed position, with a row for each direction of the field. An element's sites are numbered in the structure's order.", "The listed frequencies are harmonic, at Γ and transverse, with each degenerate set given once. Stability away from Γ wasn't calculated.", "The remaining notes are on the crystal's structure and ground state.", "Without spin–orbit coupling, the gap in r²SCAN+rVV10 of a compound of Pb, Bi or Po can be far wider than the real one, as it is in PbTe and Bi₂Te₃.", "With spin–orbit coupling a gap in r²SCAN+rVV10 is usually too narrow, so it needn't be nearer the real one than the gap without."], "caution": "Some of these results are doubtful; see the notes after them.", "structure": {"cell": {"a": 9.001, "b": 6.67, "c": 7.064, "beta": 101.91}, "sites": [["Ca", "4e", 0.0428, 0.2398, 0.3807], ["Ca", "4e", 0.3574, 0.5064, 0.2185], ["Bi", "4e", 0.2821, 0.5113, 0.688], ["F", "4e", 0.0993, 0.0449, 0.6561]], "relaxed_in": "r²SCAN+rVV10", "starting_structure": "a calculated one from the Alexandria database"}, "values": {"static_permittivity": 18.9, "electronic_permittivity": 7.71, "ionic_permittivity": 11.1, "refractive_index": 2.78, "principal_refractive_indices": [2.688, 2.793, 2.847], "birefringence": 0.159, "reflectance_below_the_gap": 0.221, "electronic_polarisability_Å3_per_formula_unit": 17.1, "static_permittivity_tensor": [[13.2, 0, -2.3], [0, 15.7, 0], [-2.3, 0, 27.7]], "electronic_permittivity_tensor": [[7.23, 0, 0.09], [0, 7.8, 0], [0.09, 0, 8.1]], "born_charges_e": [{"site": "Ca1", "mean": 2.43, "tensor": [[2.86, -0.14, 0.18], [-0.11, 2.28, 0.16], [0.1, 0.43, 2.14]]}, {"site": "Ca2", "mean": 2.3, "tensor": [[2.01, 0.02, -0.11], [-0.05, 2.48, -0.03], [-0.12, 0, 2.41]]}, {"site": "Bi", "mean": -2.8, "tensor": [[-2.83, -0.1, -0.12], [0.11, -2.75, 0.09], [-0.12, -0.09, -2.81]]}, {"site": "F", "mean": -1.93, "tensor": [[-2.04, -0.2, 0.05], [-0.23, -2.01, -0.02], [0.14, -0.02, -1.73]]}], "infrared_active_frequencies_cm-1": [56, 59, 68, 71, 72, 102, 121, 126, 134, 143, 151, 175, 185, 246, 255, 270, 281, 293, 301, 333, 345], "permittivity_that_each_adds": [0.01, 0.01, 5.06, 0.74, 0.11, 0.12, 1.56, 0.0, 0.52, 0.23, 0.46, 0.53, 0.19, 0.16, 0.03, 0.02, 0.52, 0.0, 0.28, 0.27, 0.32], "other_optical_frequencies_cm-1": [38, 55, 61, 62, 67, 89, 91, 93, 108, 134, 138, 153, 160, 170, 180, 193, 223, 268, 281, 283, 297, 334, 369, 369], "highest_polar_longitudinal_frequency_cm-1": 370}, "ground_state": {"method": "r²SCAN+rVV10", "program": "dft", "energy_above_hull_meV_per_atom": 18, "magnetic_order": "none"}, "notes_on_the_results": {"notes": ["The least direct gap is only 1.49 eV in r²SCAN+rVV10, whose gaps are usually too narrow, and spin–orbit coupling is left out, so the electronic permittivity and the figures that follow from it may be far off.", "Of the 11.1 that the ions add to the mean permittivity, 5.06 comes from the vibration at 68 cm⁻¹ (kinetic energy 74% Ca and 26% Bi) and 1.56 from that at 121 cm⁻¹ (76% Ca and 22% Bi). The polar vibrations' mean frequency, weighted by what each adds and taken over inverse squares, is 86 cm⁻¹.", "The lowest optical vibration's kinetic energy is 91% Bi, and the highest one's 86% F and 13% Ca.", "The structure's symmetry forbids piezoelectricity."]}, "run_times": {"this_property": ["r²SCAN+rVV10 finite-difference Γ-point phonons with their ground state (16 atoms, 60 k-points): 5.7 min on 16 vCPUs (Intel Xeon).", "r²SCAN DFPT permittivity and Born charges with their ground state (16 atoms, 60 k-points, further k-points of its own for the field's response): 2.4 min on 16 vCPUs (AMD EPYC).", "Together these used 2.2 vCPU-hours."]}}